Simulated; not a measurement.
{"formula": "Te4O9", "space_group": "R-3", "property": "effective masses", "method": {"name": "r²SCAN+rVV10 without spin–orbit coupling or phonons, as the bare bands' conductivity masses, averaged over each edge's carriers at 300 K", "program": "The DFT code and BoltzTraP2 26.3.1", "known_error": "In our tests against HSE06 with spin–orbit coupling, r²SCAN's mean masses were 8% off for the electrons of 12 semiconductors and 13% off for the holes of nine, which were mostly too light."}, "notes": ["A carrier's mass is the harmonic mean over directions.", "The distance to the next band is the least at one k-point, among the states within 0.1 eV of the edge.", "Coordinates of k are in the reciprocal axes of the conventional cell.", "The remaining notes are on the crystal's structure and ground state.", "The gap in r²SCAN+rVV10 is typically 20 to 30% too narrow, by our tests."], "structure": {"cell": {"a": 9.327, "c": 14.463}, "sites": [["Te", "6c", 0, 0, 0.1817], ["Te", "18f", 0.0214, 0.2847, 0.5808], ["O", "18f", 0.0187, 0.1736, 0.2593], ["O", "18f", 0.0303, 0.7713, 0.5461], ["O", "18f", 0.0328, 0.1795, 0.9004]], "relaxed_in": "r²SCAN+rVV10", "starting_structure": "a measured one from the Crystallography Open Database"}, "values": {"electron_mass_mₑ": 1.1, "electron_masses_by_direction_mₑ": {"in the ab plane": 0.9, "along c": 2.1}, "electron_density_of_states_mass_mₑ": 1.2, "effective_density_of_conduction_states_at_300_K_per_cm3": 3.2e+19, "conduction_bottom_at": "zone-boundary point k = (0, 0, 1.5)", "distance_to_the_next_conduction_band_eV": 0.62, "hole_mass_mₑ": 2.5, "hole_masses_by_direction_mₑ": {"in the ab plane": 2.2, "along c": 3.0}, "hole_density_of_states_mass_mₑ": 6.3, "effective_density_of_valence_states_at_300_K_per_cm3": 4e+20, "valence_top_at": "zone-boundary point k = (0, 0.5, 1)", "distance_to_the_next_valence_band_eV": 0.02}, "ground_state": {"method": "r²SCAN+rVV10", "program": "dft", "energy_above_hull_meV_per_atom": 0, "magnetic_order": "none"}, "run_times": {"this_property": ["r²SCAN+rVV10 single point with band energies, 5 runs (26 atoms, 32 k-points): from 12 s (bands at 30 k-points) to 83 s (bands at 271 k-points) on 16 vCPUs, summing to 5.1 min.", "BoltzTraP2, band interpolation and Boltzmann transport (26 atoms, 6 bands, 488 irreducible k-points): 4 s on 4 vCPUs (AMD EPYC).", "Together these used 81 vCPU-minutes."]}}